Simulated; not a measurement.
{"material": "amorphous SiO₂/largely crystalline HfO₂ with an oxide layer of 75% Al and 25% Gd", "family": "dipole layers between amorphous silica and largely crystalline hafnia", "design": {"dopant": "Al", "codopant": "Gd", "share": 25}, "added_cations_1e14_per_cm2": {"Al": 5.44, "Gd": 1.81}, "method": "Learned potentials made this structure. NEP89 quenched the two films, and PET-MAD relaxed them, and then, with every mass set to 25 u, melted the middle of the stack at 5000 K, held it at 3200 K for 4.5 ps, cooled it to 1400 K in 9 ps and then to 100 K, and relaxed it. r²SCAN in VASP at 420 eV (PAW, Γ point, dipole correction) then relaxed it for up to 12 steps, towards 0.12 eV/Å. Atoms tagged 0 stayed where the potentials put them, and those tagged 2 moved as one body. A threshold shift is the vacuum step of a blank, which is the same stack with a layer of HfO₂, less this stack's. The learned potential is poor for open 4f shells, so it melted Y in place of Gd, and only the DFT relaxation tells the two apart. There Gd is trivalent, with its 4f electrons held in the core, so their levels are left out of the gap. Our DFT code has no PAW file of Eu, Gd or Yb with 4f in the core, so VASP calculated these cells. The undoped ones are our DFT code's.", "check_against_measurements": "This method missed its check: for six elements, differences between mean shifts were 0.32 V off, where 0.25 was allowed and predicting no change gives 0.44. That supports a large change's direction, and not its size. The other quantities are unchecked. Measured with Al alone, in other stacks: +40 mV for each 10¹⁴/cm² (Suarez-Segovia et al., IEEE Electron Device Letters), and +0.12 V for 0.56 nm of its oxide (Zheng et al., IEEE Transactions on Electron Devices, 2022). Measured with Gd alone, in other stacks: about −0.35 V from a cap of unknown dose, though +0.11 V without the gate's silicon overlayer (Caraveo-Frescas et al., Applied Physics Letters, 2012).", "limits": "There is no silicon channel, gate metal or fixed charge, and the layer was put at the interface by hand. The potentials have no explicit long-range electrostatics. PET-MAD's energies favour large dipoles more than r²SCAN's do, so it probably exaggerates differences between layers. The slab's free faces can set its gap. The melt's height is fixed by an assumed volume for each oxide, which the added thickness mostly repeats.", "note": "This is one small glass. Its step scatters from glass to glass by 0.6 to 1.2 V, depending on the layer, so only the mean of many is a prediction. A state's shares are of its weight inside VASP's PAW spheres, and another division would give other shares.", "zero_of_the_shifts": "The blank only adds HfO₂ to HfO₂, which should shift nothing, yet its vacuum step lies 0.26 ± 0.05 V from that of the stack with no layer, for an unknown cause. So the zero of these shifts is unsure by about that much, and those from the blank were mostly more negative than the measured ones. This layer's mean shift is negative from the blank and positive from the stack with no layer, so the calculation doesn't show which way it moves a threshold.", "threshold_shift_of_all_cells_V": {"mean": -0.094, "standard_error": 0.076, "cells": 127, "mean_from_the_stack_with_no_layer": 0.171}, "r2SCAN": {"vacuum_step_hafnia_less_silica_eV": -1.36, "slab_gap_eV": 4.302, "highest_filled_state_shares": {"Si": 0.0, "O": 0.94, "Hf": 0.05, "Al": 0.0, "Gd": 0.0}, "lowest_empty_state_shares": {"Si": 0.0, "O": 0.15, "Hf": 0.85, "Al": 0.0, "Gd": 0.0}, "threshold_shift_V": -0.557, "largest_force_left_eV_per_angstrom": 0.111, "dopants": {"Al": {"effective_coordination_number": 4.33, "oxygen_bond_angstrom": 1.801, "share_of_its_oxygens_on_Si": 0.38, "share_of_its_oxygens_on_Hf": 0.67}, "Gd": {"effective_coordination_number": 4.48, "oxygen_bond_angstrom": 2.246, "share_of_its_oxygens_on_Si": 0.11, "share_of_its_oxygens_on_Hf": 0.89}}, "Si_O_Si_bridges": 43, "oxygens_on_one_Si": 10, "O_O_bonds": 0}, "structure_from_the_learned_potentials": {"cell_angstrom": [10.5, 10.5, 29.0], "elements": "Si Si O O Si O Si O O O O O Si O O O Si O O O O Si O O Si O O O O O Si O O O O O O Si O O Si O O O Si O O O O O O Si O Si O O O Si O Si Si O Si Si Si Si Si O Si O Si O O O O Hf O Hf O O Hf O O Hf Hf Hf O Hf Hf O Hf O O O O O O O O Hf Hf O O O Hf Hf O Hf O O O O O Hf O O Hf Hf O O O Hf O O O O O Hf O O O Hf Hf O O O O Hf Hf Hf O O O O O Al Al O Al O Gd Gd O O O Al O O O Al Al O O O", "tags": "11101100101010010100111100111001100011101110011100100000011110100000011022212222111112112111122221212221221222112112221111211121112221221121212111111111111111111111", "positions_angstrom": [[8.717, 8.722, 11.485], [10.284, 3.643, 12.064], [9.197, 7.888, 10.158], [8.092, 8.083, 7.922], [0.192, 2.652, 9.236], [7.562, 6.166, 11.345], [3.524, 4.917, 7.947], [3.116, 3.634, 7.003], [2.649, 3.138, 15.286], [4.098, 6.416, 5.456], [4.065, 4.271, 11.902], [0.769, 2.7, 6.026], [1.244, 3.786, 14.82], [2.774, 8.664, 6.425], [2.64, 6.227, 7.588], [7.664, 1.553, 9.901], [5.498, 5.743, 6.088], [0.34, 3.679, 10.506], [1.29, 6.825, 5.5], [4.812, 10.078, 6.02], [3.22, 0.456, 11.002], [4.71, 4.626, 10.468], [7.143, 8.792, 11.911], [0.826, 3.324, 13.299], [6.309, 0.128, 6.214], [5.06, 5.32, 7.594], [1.464, 8.214, 14.963], [1.578, 9.417, 12.48], [3.469, 4.419, 9.465], [6.863, 2.955, 7.657], [2.055, 2.389, 6.982], [5.128, 1.524, 9.471], [2.723, 0.746, 13.741], [10.346, 6.828, 7.841], [1.585, 2.335, 8.541], [8.13, 5.674, 8.935], [9.058, 10.293, 11.504], [5.492, 8.716, 11.864], [4.952, 2.569, 13.815], [6.619, 6.899, 6.032], [8.944, 1.253, 10.843], [10.21, 1.259, 9.855], [5.379, 6.116, 10.089], [3.594, 10.123, 8.455], [2.75, 7.057, 6.194], [9.749, 5.093, 12.425], [6.236, 3.966, 10.134], [5.185, 9.361, 10.388], [6.418, 1.572, 5.454], [9.166, 7.465, 5.6], [4.374, 9.465, 12.81], [3.431, 10.082, 6.848], [10.021, 4.987, 6.089], [7.791, 7.989, 6.314], [2.642, 0.963, 6.484], [6.151, 4.342, 5.48], [6.517, 0.387, 7.799], [4.299, 0.142, 9.821], [9.671, 8.062, 12.7], [2.938, 10.28, 12.473], [4.9, 4.07, 13.317], [9.66, 3.036, 8.01], [6.919, 5.479, 10.016], [9.029, 7.041, 8.761], [10.364, 6.546, 6.23], [6.956, 3.012, 6.024], [6.589, 1.735, 8.684], [8.534, 3.008, 5.627], [9.867, 3.431, 6.435], [9.166, 2.405, 12.009], [6.607, 6.2, 12.683], [7.341, 9.453, 5.761], [6.008, 7.389, 23.539], [8.4, 9.138, 21.532], [3.2, 0.388, 23.487], [5.765, 0.811, 17.28], [5.679, 2.139, 21.728], [9.817, 0.385, 22.018], [6.007, 0.389, 23.54], [3.15, 9.139, 21.53], [8.58, 9.211, 16.277], [1.741, 4.19, 19.213], [1.967, 7.432, 19.78], [2.939, 2.267, 19.399], [8.039, 5.789, 16.023], [7.151, 9.138, 23.117], [6.653, 5.675, 17.694], [8.228, 1.943, 19.487], [4.566, 7.388, 22.013], [7.645, 9.308, 18.174], [8.21, 5.51, 19.35], [1.536, 5.418, 15.026], [6.332, 4.63, 12.846], [5.679, 5.638, 21.727], [3.15, 2.14, 21.53], [0.758, 0.385, 23.543], [3.15, 5.642, 21.531], [10.137, 8.121, 17.096], [8.448, 3.889, 23.492], [0.186, 3.452, 18.03], [1.903, 5.636, 23.118], [6.007, 3.89, 23.541], [0.428, 9.137, 21.73], [6.484, 2.712, 16.808], [7.153, 5.638, 23.118], [1.903, 2.136, 23.118], [7.595, 6.627, 13.864], [7.152, 2.137, 23.118], [0.758, 3.886, 23.546], [3.198, 3.888, 23.486], [7.303, 7.353, 19.592], [4.28, 0.628, 15.864], [8.4, 2.139, 21.533], [5.568, 3.827, 18.193], [7.891, 4.187, 15.065], [3.2, 7.389, 23.489], [9.815, 7.386, 22.018], [4.567, 3.889, 22.014], [4.282, 7.482, 16.288], [9.598, 3.829, 19.84], [4.846, 9.442, 17.93], [2.958, 5.719, 19.374], [0.428, 5.636, 21.731], [7.342, 0.325, 16.038], [1.656, 6.503, 17.383], [9.831, 7.677, 19.731], [0.427, 2.137, 21.733], [3.388, 5.787, 15.933], [4.275, 3.968, 19.92], [1.3, 1.859, 18.414], [0.759, 7.386, 23.542], [1.904, 9.135, 23.117], [9.816, 3.886, 22.019], [9.746, 9.894, 14.788], [8.449, 7.389, 23.492], [8.449, 0.387, 23.49], [6.51, 1.192, 19.104], [6.115, 7.787, 17.998], [4.567, 0.39, 22.015], [3.35, 9.062, 19.408], [5.678, 9.139, 21.727], [9.247, 0.208, 19.915], [8.4, 5.64, 21.533], [7.069, 3.875, 19.539], [1.98, 9.214, 17.979], [8.507, 8.948, 19.703], [0.422, 9.075, 13.747], [9.277, 5.268, 17.622], [3.678, 1.816, 14.714], [4.451, 5.114, 14.468], [8.405, 2.27, 15.645], [3.125, 9.295, 16.061], [4.266, 2.25, 17.946], [3.792, 0.444, 19.939], [5.336, 7.186, 12.458], [9.278, 6.434, 13.348], [7.222, 7.742, 16.214], [9.108, 2.192, 17.715], [4.013, 5.087, 17.662], [0.641, 6.964, 15.95], [0.758, 7.846, 18.501], [9.709, 6.528, 15.053], [0.096, 3.356, 15.901], [4.542, 7.347, 19.602]]}, "structure_after_r2SCAN": {"cell_angstrom": [10.5, 10.5, 29.0], "elements": "Si Si O O Si O Si O O O O O Si O O O Si O O O O Si O O Si O O O O O Si O O O O O O Si O O Si O O O Si O O O O O O Si O Si O O O Si O Si Si O Si Si Si Si Si O Si O Si O O O O Hf O Hf O O Hf O O Hf Hf Hf O Hf Hf O Hf O O O O O O O O Hf Hf O O O Hf Hf O Hf O O O O O Hf O O Hf Hf O O O Hf O O O O O Hf O O O Hf Hf O O O O Hf Hf Hf O O O O O Al Al O Al O Gd Gd O O O Al O O O Al Al O O O", "tags": "11101100101010010100111100111001100011101110011100100000011110100000011022212222111112112111122221212221221222112112221111211121112221221121212111111111111111111111", "positions_angstrom": [[8.708, 8.688, 11.479], [10.319, 3.574, 12.04], [9.203, 7.874, 10.154], [8.092, 8.083, 7.922], [0.185, 2.616, 9.221], [7.591, 6.106, 11.342], [3.524, 4.917, 7.947], [3.116, 3.634, 7.003], [2.753, 2.981, 15.193], [4.098, 6.416, 5.456], [4.098, 4.206, 11.878], [0.769, 2.7, 6.026], [1.362, 3.655, 14.729], [2.774, 8.664, 6.425], [2.64, 6.227, 7.588], [7.675, 1.547, 9.888], [5.498, 5.743, 6.088], [0.337, 3.637, 10.48], [1.29, 6.825, 5.5], [4.812, 10.078, 6.02], [3.269, 0.436, 11.027], [4.716, 4.608, 10.449], [7.138, 8.729, 11.914], [0.893, 3.196, 13.225], [6.309, 0.128, 6.214], [5.06, 5.32, 7.594], [1.519, 8.086, 14.784], [1.562, 9.367, 12.349], [3.461, 4.429, 9.464], [6.863, 2.955, 7.657], [2.055, 2.389, 6.982], [5.14, 1.499, 9.483], [2.753, 0.531, 13.808], [10.346, 6.828, 7.841], [1.585, 2.335, 8.541], [8.13, 5.674, 8.935], [9.028, 10.26, 11.492], [5.494, 8.618, 11.844], [4.995, 2.385, 13.651], [6.619, 6.899, 6.032], [8.946, 1.216, 10.824], [10.208, 1.211, 9.826], [5.393, 6.105, 10.089], [3.594, 10.123, 8.455], [2.75, 7.057, 6.194], [9.812, 5.027, 12.409], [6.234, 3.942, 10.088], [5.189, 9.305, 10.379], [6.418, 1.572, 5.454], [9.166, 7.465, 5.6], [4.356, 9.337, 12.787], [3.431, 10.082, 6.848], [10.021, 4.987, 6.089], [7.791, 7.989, 6.314], [2.642, 0.963, 6.484], [6.151, 4.342, 5.48], [6.517, 0.387, 7.799], [4.322, 0.109, 9.823], [9.663, 8.009, 12.674], [2.944, 10.181, 12.443], [4.968, 3.917, 13.251], [9.66, 3.036, 8.01], [6.927, 5.451, 10.006], [9.029, 7.041, 8.761], [10.364, 6.546, 6.23], [6.956, 3.012, 6.024], [6.589, 1.735, 8.684], [8.534, 3.008, 5.627], [9.867, 3.431, 6.435], [9.192, 2.348, 12.0], [6.633, 6.089, 12.684], [7.341, 9.453, 5.761], [6.244, 7.212, 23.395], [8.636, 8.961, 21.388], [3.436, 0.212, 23.342], [5.92, 0.642, 17.196], [5.915, 1.962, 21.584], [10.053, 0.208, 21.873], [6.243, 0.213, 23.395], [3.386, 8.963, 21.386], [8.725, 9.031, 16.188], [1.957, 4.037, 19.043], [2.21, 7.247, 19.618], [3.13, 2.095, 19.277], [8.177, 5.611, 15.966], [7.387, 8.961, 22.972], [6.836, 5.51, 17.644], [8.397, 1.745, 19.367], [4.802, 7.212, 21.868], [7.887, 9.122, 18.087], [8.405, 5.3, 19.248], [1.634, 5.282, 14.91], [6.394, 4.506, 12.79], [5.915, 5.461, 21.583], [3.386, 1.963, 21.386], [0.994, 0.209, 23.398], [3.386, 5.465, 21.386], [10.32, 7.996, 16.985], [8.684, 3.713, 23.347], [0.373, 3.267, 17.934], [2.139, 5.459, 22.973], [6.243, 3.713, 23.397], [0.664, 8.961, 21.585], [6.678, 2.525, 16.744], [7.388, 5.461, 22.973], [2.139, 1.96, 22.973], [7.633, 6.498, 13.858], [7.388, 1.961, 22.974], [0.994, 3.71, 23.401], [3.434, 3.712, 23.341], [7.568, 7.169, 19.513], [4.464, 0.515, 15.778], [8.636, 1.963, 21.389], [5.75, 3.676, 18.077], [8.036, 4.028, 14.986], [3.436, 7.212, 23.344], [10.051, 7.21, 21.873], [4.802, 3.713, 21.869], [4.341, 7.36, 16.046], [9.81, 3.658, 19.72], [5.073, 9.234, 17.824], [3.187, 5.538, 19.277], [0.664, 5.46, 21.586], [7.474, 0.121, 15.98], [1.808, 6.371, 17.212], [10.091, 7.517, 19.615], [0.663, 1.96, 21.588], [3.48, 5.665, 15.865], [4.488, 3.797, 19.794], [1.485, 1.685, 18.317], [0.995, 7.21, 23.398], [2.14, 8.959, 22.972], [10.051, 3.71, 21.874], [9.847, 9.848, 14.723], [8.685, 7.212, 23.348], [8.685, 0.21, 23.346], [6.705, 0.944, 19.018], [6.364, 7.622, 17.977], [4.803, 0.213, 21.87], [3.568, 8.888, 19.253], [5.914, 8.963, 21.582], [9.48, 0.044, 19.792], [8.636, 5.464, 21.388], [7.27, 3.661, 19.404], [2.176, 9.066, 17.864], [8.78, 8.785, 19.583], [0.464, 8.998, 13.653], [9.454, 5.107, 17.525], [3.781, 1.665, 14.649], [4.553, 4.911, 14.45], [8.592, 2.064, 15.519], [3.219, 9.193, 15.846], [4.451, 2.107, 17.84], [3.97, 0.268, 19.78], [5.369, 7.09, 12.464], [9.305, 6.365, 13.293], [7.373, 7.565, 16.173], [9.297, 2.023, 17.623], [4.221, 4.978, 17.556], [0.764, 6.828, 15.803], [0.978, 7.684, 18.358], [9.781, 6.438, 14.979], [0.249, 3.206, 15.833], [4.772, 7.17, 19.511]]}, "run_times": ["melt and quench of 2 cells with the learned potential PET-MAD, 64 runs (164 atoms): 2,095 to 5,584 s each on 4 vCPUs (AMD EPYC, Intel Xeon).", "r²SCAN relaxation in VASP, 128 runs (164 atoms): 663 to 18,390 s each on 16 vCPUs (AMD EPYC, Intel Xeon).", "HSE06 single point in VASP, 4 runs (164 atoms): 1,049 to 1,639 s each on 16 vCPUs (AMD EPYC, Intel Xeon)."]}